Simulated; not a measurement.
{"formula": "NiPd14Te", "space_group": "Amm2", "property": "Bader charges", "method": {"name": "r²SCAN, with Bader's analysis of the density", "program": "our DFT code", "known_error": "In our tests on over 100 crystals, our DFT code's and VASP's mean charges of an element differed by 0.01 e in the median, and by about 0.3 e at most, in perchlorates, where our DFT code's match a calculation with all the electrons."}, "notes": ["Sites are numbered by element in the order of the structure's list, and are given only where an element's atoms differ by 0.05 e or more.", "A Bader charge is not an oxidation state: in a salt it's usually smaller, and in an alloy it also counts how the atoms share the space.", "Our own script averages the atoms' charges, and gives any maximum of the density on a bond between two like atoms of a non-metal or metalloid to those atoms.", "Electrons between the atoms, as in an electride, count as an atom's unless the density has a maximum there.", "The values leave out spin–orbit coupling.", "The remaining notes are on the crystal's structure and ground state.", "r²SCAN can give a metal moments that are too large, or that the real one lacks, and can choose the wrong order."], "values": {"mean_charges_e": {"Ni": 0.35, "Pd": -0.06, "Te": 0.44}, "charges_of_unlike_sites_e": {"Pd1": -0.03, "Pd2": -0.02, "Pd3": -0.05, "Pd4": -0.03, "Pd5": -0.12, "Pd6": -0.01, "Pd7": -0.08}, "mean_basin_volumes_Å3": {"Ni": 11.4, "Pd": 15.2, "Te": 17.5}}, "structure": {"cell": {"a": 9.083, "b": 5.602, "c": 9.504}, "sites": [["Ni", "2a", 0, 0, 0], ["Pd", "2b", 0.5, 0, 0.1493], ["Pd", "2b", 0.5, 0, 0.6518], ["Pd", "4c", 0.2499, 0, 0.826], ["Pd", "4c", 0.2558, 0, 0.3227], ["Pd", "4d", 0, 0.2485, 0.2569], ["Pd", "4e", 0.5, 0.2496, 0.9019], ["Pd", "8f", 0.2441, 0.248, 0.0737], ["Te", "2a", 0, 0, 0.504]], "relaxed_in": "r²SCAN", "starting_structure": "a calculated one from the Alexandria database"}, "ground_state": {"method": "r²SCAN", "program": "our DFT code", "energy_above_hull_meV_per_atom": 49, "magnetic_order": "ferromagnetic"}, "run_times": {"this_property": ["Our DFT code, r²SCAN single point with Bader charges (16 atoms, 960 k-points, spin-polarised): 7.1 min on 16 vCPUs (AMD EPYC)."]}}